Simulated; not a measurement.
{"formula": "Bi2Pt2O7", "space_group": "Fd-3m", "property": "band gap under pressure", "method": {"name": "r²SCAN, from cells of slightly less and more volume with the shape and atoms relaxed, at 0 K", "program": "dft", "known_error": "In our tests of r²SCAN on nine mostly stiff crystals without moments, the gap's dE/d ln V was on average 1.0 eV from the measured one and its dE/dP 7 meV per GPa, though a soft crystal's error per GPa can be many times that."}, "notes": ["The remaining notes are on the crystal's structure and ground state.", "The ground state's two gaps alone don't show whether spin–orbit coupling has inverted the bands.", "With spin–orbit coupling a gap in r²SCAN is usually too narrow, unless the bands are inverted, so it needn't be nearer the real one than the gap without."], "caution": "Some of these results are doubtful; see the notes after them.", "values": {"gap_slope_with_pressure_meV_per_GPa": 4.7, "gap_slope_with_log_volume_eV": -0.94, "least_direct_gap_slope_with_log_volume_eV": -1.08, "hydrostatic_bulk_modulus_GPa": 199}, "structure": {"origin_choice": 2, "cell": {"a": 10.423}, "sites": [["Bi", "16c", 0, 0, 0], ["Pt", "16d", 0.5, 0.5, 0.5], ["O", "8a", 0.125, 0.125, 0.125], ["O", "48f", 0.4183, 0.125, 0.125]], "relaxed_in": "r²SCAN", "starting_structure": "a calculated one from the Materials Project"}, "ground_state": {"method": "r²SCAN", "program": "dft", "energy_above_hull_meV_per_atom": 11, "band_gap_eV": 1.03, "band_gap_with_spin_orbit_eV": 0.78, "magnetic_order": "none"}, "notes_on_the_results": {"notes": ["With 2% less and more volume (steps of 0.02 in ln V), and the shape and atoms relaxed, the pressure changes by +4.17 and −3.80 GPa, which is a bulk modulus of 199 GPa.", "The r²SCAN gap changes by +18 meV when squeezed and by −20 meV when stretched, so dE/d ln V is −0.94 eV and dE/dP is 4.7 meV per GPa.", "The least direct gap changes by +21 meV when squeezed and by −22 meV when stretched, so its dE/d ln V is −1.08 eV and its dE/dP is 5.4 meV per GPa.", "A slope of under 1 eV in the volume is within the method's error, so even its sign is unsure.", "Spin–orbit coupling may invert the bands, and these values, which leave it out, could then be far off.", "The remaining notes are on the crystal's structure and ground state.", "In our tests on compounds of Rh, Ir, Pd, Pt or Au with oxygen or a halogen, so narrow a gap in r²SCAN was typically 45 to 65% narrower than HSE06's, which may itself be too wide."]}, "run_times": {"this_property": ["r²SCAN relaxation in a fixed cell, 3 runs (22 atoms, 5×5×5 k-mesh): from 6 s (1 step) to 9 s (3 steps) on 16 vCPUs, summing to 22 s.", "r²SCAN single point with band energies, 3 runs (22 atoms, bands at 9 k-points): from 9 s to 10 s (both of those: 3×3×3 k-mesh) on 4 vCPUs (AMD EPYC), summing to 29 s.", "Together these used 7.8 vCPU-minutes."]}}